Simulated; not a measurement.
{"formula": "Cu2MnSnS4", "space_group": "I-42m", "property": "effective masses", "method": {"name": "r²SCAN without spin–orbit coupling or phonons, as the bare bands' conductivity masses, averaged over each edge's carriers at 300 K", "program": "The DFT code and BoltzTraP2 26.3.1", "known_error": "We have no test on magnets, whose masses depend strongly on the functional."}, "notes": ["A carrier's mass is the harmonic mean over directions.", "The distance to the next band is the least at one k-point, among the states within 0.1 eV of the edge.", "The masses are averaged over magnetic domains.", "The moments are held in their order, which a real crystal may have lost at 300 K. Another order, even of nearly the same energy, can halve or double a heavy mass.", "The remaining notes are on the crystal's structure and ground state.", "r²SCAN can choose the wrong magnetic order, or give one to a crystal that really has none."], "caution": "Some of these results are doubtful; see the notes after them.", "values": {"electron_mass_mₑ": 0.25, "electron_masses_by_direction_mₑ": {"in the ab plane": 0.25, "along c": 0.26}, "electron_density_of_states_mass_mₑ": 0.22, "effective_density_of_conduction_states_at_300_K_per_cm3": 2.7e+18, "distance_to_the_next_conduction_band_of_its_spin_eV": 1.13, "hole_mass_mₑ": 1.3, "hole_masses_by_direction_mₑ": {"in the ab plane": 1.4, "along c": 1.2}, "hole_density_of_states_mass_mₑ": 2.0, "effective_density_of_valence_states_at_300_K_per_cm3": 7.3e+19, "distance_to_the_next_valence_band_of_its_spin_eV": 0.01}, "structure": {"cell": {"a": 5.484, "c": 10.808}, "sites": [["Cu", "4d", 0, 0.5, 0.25], ["Mn", "2a", 0, 0, 0], ["Sn", "2b", 0, 0, 0.5], ["S", "8i", 0.2481, 0.2481, 0.1349]], "relaxed_in": "r²SCAN", "starting_structure": "a calculated one from the Materials Project"}, "ground_state": {"method": "r²SCAN", "program": "dft", "energy_above_hull_meV_per_atom": 7, "magnetic_order": "antiferromagnetic"}, "notes_on_the_results": {"notes": ["The gap of these bands, 0.51 eV, is well under HSE06's, 1.34, but HSE06 can overstate the gaps of such compounds, so either may be the nearer.", "The real crystal may be a metal, without these band edges.", "The magnetic cell is twice as large as the crystal's primitive cell. That folds the bands, so the next band can be the same one, brought from another wavevector.", "The remaining notes are on the crystal's structure and ground state.", "Without a U, the gap in r²SCAN of a compound with moments on an open d shell can be several times too narrow."]}, "run_times": {"this_property": ["r²SCAN single point with band energies, 6 runs (16 atoms, 128 k-points, spin-polarised): from 50 s (bands at 70 k-points) to 3.0 min (bands at 320 k-points) on 16 vCPUs (AMD EPYC), summing to 13 min.", "BoltzTraP2, band interpolation and Boltzmann transport (16 atoms, 8 bands, 622 irreducible k-points): 42 s on 4 vCPUs (AMD EPYC).", "Together these used 3.4 vCPU-hours."]}}